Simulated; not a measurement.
{"formula": "Cs3NaW2O8", "space_group": "P-3m1", "property": "refractive index and optical absorption", "method": {"name": "r²SCAN by independent particles, moved to HSE06's gap, without excitons, local fields, phonons or spin–orbit coupling", "program": "dft", "known_error": "In our tests on 54 crystals with direct gaps over 1.2 eV, it missed the refractive index measured below the gap by 3% on average, while Abbe numbers were about a quarter too high, and absorption near the edge was often only half the measured."}, "notes": ["If p, d or f levels of W form a band edge, spin–orbit coupling mixes them, which can brighten a weak or forbidden transition, though not one that parity forbids.", "The onsets share the error of HSE06's gap. In our tests on 35 oxides of early transition metals to which it gave over 4 eV, HSE06's gap was always wider than the measured one, mostly an edge of absorption, by 1.0 eV on average.", "The remaining notes are on the crystal's structure and ground state.", "In a wide-gap oxide of Ti, V, Nb, Ta, Mo or W, the gap in r²SCAN is typically 0 to 15% below the measured edge of absorption, by our tests."], "structure": {"cell": {"a": 6.361, "c": 8.253}, "sites": [["Cs", "1a", 0, 0, 0], ["Cs", "2d", "1/3", "2/3", 0.3302], ["Na", "1b", 0, 0, 0.5], ["W", "2d", "1/3", "2/3", 0.7648], ["O", "2d", "1/3", "2/3", 0.9791], ["O", "6i", 0.1812, 0.8188, 0.6892]], "relaxed_in": "r²SCAN", "starting_structure": "a calculated one from the Alexandria database"}, "values": {"refractive_index_at_long_wavelengths": 1.74, "electronic_permittivity": 3.04, "refractive_index_at_589_nm": 1.77, "refractive_index_at_589_nm_by_polarisation": {"across c": 1.76, "along c": 1.79}, "birefringence_at_long_wavelengths": 0.024, "birefringence_at_589_nm": 0.026, "abbe_number": 43, "onset_of_direct_absorption_at_1_per_μm_eV": 6.66, "onset_above_band_gap_eV": 0.08, "onset_of_direct_absorption_at_10_per_μm_eV": 6.71, "direct_absorption_at_589_nm_per_μm": 0, "efficiency_of_an_ideal_solar_cell_0.5_μm_thick_by_direct_absorption_percent": 0.0}, "ground_state": {"method": "r²SCAN", "program": "dft", "energy_above_hull_meV_per_atom": 7, "magnetic_order": "none"}, "notes_on_the_results": {"notes": ["Every transition is moved up by 0.90 eV, which makes the least direct gap 6.66 eV, as in HSE06. The band gap in HSE06 is 6.59 eV, and without phonons nothing is absorbed between the two.", "The transition across r²SCAN's least direct gap, at K, is weak: its Kane energy 2|p|²/m is 0.63 eV, as a mean over polarisations (0.00 across c and 1.9 along c). The first transition at that point whose mean Kane energy is 1 eV or more lies 0.33 eV higher. But absorption is strong just above that gap, so the transition across the least direct gap doesn't describe the edge.", "The polarisations' onsets lie close together: their spread, from where one reaches 1 per μm to where all do, is 0.02 eV.", "Up to 14 eV, the mean ε₂, smoothed by 0.1 eV, has peaks of 6.1 at 7.1 eV, 3.3 at 8.6 eV and 4.9 at 9.9 eV."]}, "run_times": {"this_property": ["HSE06 single point with band energies (14 atoms, 18 k-points, bands at 2 k-points): 20 s on 16 vCPUs (Intel Xeon).", "r²SCAN single point with independent-particle optics (14 atoms, 72 k-points, 126 bands, k·p interpolation between the k-points): 45 s on 4 vCPUs (AMD EPYC).", "r²SCAN single point with independent-particle optics (14 atoms, 72 k-points, 1 k-point for the optics, 47 empty bands): 14 s on 4 vCPUs (AMD EPYC).", "Together these used 9.3 vCPU-minutes."]}}